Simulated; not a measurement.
{"formula": "In3AlF6", "space_group": "Fm-3m", "property": "Bader charges", "method": {"name": "r²SCAN, with Bader's analysis of the density", "program": "our DFT code", "known_error": "In our tests on over 100 crystals, our DFT code's and VASP's mean charges of an element differed by 0.01 e in the median, and by about 0.3 e at most, in perchlorates, where our DFT code's match a calculation with all the electrons."}, "notes": ["Sites are numbered by element in the order of the structure's list, and are given only where an element's atoms differ by 0.05 e or more.", "A Bader charge is not an oxidation state: in a salt it's usually smaller, and in an alloy it also counts how the atoms share the space.", "Our own script averages the atoms' charges, and gives any maximum of the density on a bond between two like atoms of a non-metal or metalloid to those atoms.", "The remaining notes are on the crystal's structure and ground state.", "The gap of a halide in r²SCAN is typically 25 to 35% too narrow, by our tests."], "structure": {"cell": {"a": 8.784}, "sites": [["In", "4a", 0, 0, 0], ["In", "8c", 0.25, 0.25, 0.25], ["Al", "4b", 0.5, 0.5, 0.5], ["F", "24e", 0.2937, 0, 0]], "relaxed_in": "r²SCAN", "starting_structure": "a calculated one from the Alexandria database"}, "values": {"mean_charges_e": {"In": 0.94, "Al": 2.63, "F": -0.91}, "charges_of_unlike_sites_e": {"In1": 1.0, "In2": 0.9}, "mean_basin_volumes_Å3": {"In": 26.6, "Al": 3.0, "F": 14.4}}, "ground_state": {"method": "r²SCAN", "program": "our DFT code", "energy_above_hull_meV_per_atom": 113, "magnetic_order": "none"}, "run_times": {"this_property": ["Our DFT code, r²SCAN single point with Bader charges (10 atoms, 6×6×6 k-mesh): 9 s on 4 vCPUs (Intel Xeon)."]}}